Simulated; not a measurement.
{"formula": "PaRuP", "space_group": "P-6m2", "property": "orbital make-up of the electronic states", "method": {"name": "r²SCAN, with Löwdin's projections of the states", "program": "our DFT code", "known_error": "In our tests on 61 crystals, our DFT code and VASP agreed within 0.05 eV on a centre and 1 point on a share nine times in ten, but another choice of orbitals often changes a share by 10 to 60% of itself, and typically moves a centre by 0.1 eV, or by 0.3 for an early metal's d and 0.7 for a metal's p."}, "notes": ["Our DFT code projects the states on free atoms' orbitals, made orthogonal by Löwdin's method, and our own script averages over energy, so counts and shares are approximate.", "A shell's centre is the mean energy of the middle 80% of its filled states, over all its element's atoms, and its marks are the means around their 10% and 90% points. Its count includes its share of the bonds, so a formally empty shell has one too.", "Energies are from the Fermi level, and states are counted down to −12 eV, or −17 for Pa 6d and P 3p. A shell may have gaps between its marks, so its centre is a mean and needn't be a level. Weight in a distant band can pull a mark far out, and the centre too.", "In reality the 5f states of Pa are much changed by spin–orbit coupling and by correlation, which are left out, so their figures are only a rough guide.", "Densities of states are of both spins, and are converged to about 5%, except beside narrow peaks and in dips. Those at the Fermi level are averaged over about 0.1 eV, so beside a steep edge they take in its tail.", "The rest of the states lies in shells that aren't named, such as most elements' outer s, or in no orbital, as between the atoms. Most metals' empty p shells aren't projected on, so their neighbours' counts and shares take in part of that weight.", "The d shell of Pa is wide enough to take in part of the neighbours' states, so its weight in the filled states and at the Fermi level can be too high.", "The remaining notes are on the crystal's structure and ground state.", "Few compounds of Pa have been made, so a missing competing phase is likelier than usual.", "DFT can miss strong correlation in the 5f bands of protactinium, so the real states at the Fermi level may be quite different."], "values": {"filled_shells": {"Pa 6d": {"electrons_per_atom": 3.0, "centre_eV": -3.09, "lower_mark_eV": null, "upper_mark_eV": -0.5}, "Pa 5f": {"electrons_per_atom": 1.7, "centre_eV": -1.3, "lower_mark_eV": -3.9, "upper_mark_eV": -0.3}, "Ru 4d": {"electrons_per_atom": 7.3, "centre_eV": -2.41, "lower_mark_eV": -5.0, "upper_mark_eV": -0.6}, "P 3p": {"electrons_per_atom": 3.3, "centre_eV": -3.92, "lower_mark_eV": -5.6, "upper_mark_eV": -0.7}}, "states_at_the_fermi_level_per_eV_per_atom": 0.48, "mean_states_per_eV_per_atom_in_ranges_from_the_fermi_level": {"−1.5 to 0 eV": 1.03, "−0.3 to 0 eV": 0.66, "0 to 0.3 eV": 0.51, "0 to 1.5 eV": 1.42}, "shares_at_the_fermi_level_percent": {"Pa 5f": 39, "Pa 6d": 22, "Ru 4d": 20, "P 3p": 12, "the rest": 6}, "states_at_the_fermi_level_per_eV_per_atom_of_its_element": {"Pa 6d": 0.32, "Pa 5f": 0.57, "Ru 4d": 0.29, "P 3p": 0.18}}, "structure": {"cell": {"a": 4.161, "c": 3.595}, "sites": [["Pa", "1a", 0, 0, 0], ["Ru", "1d", "1/3", "2/3", 0.5], ["P", "1f", "2/3", "1/3", 0.5]], "relaxed_in": "r²SCAN", "starting_structure": "a calculated one from the Alexandria database"}, "ground_state": {"method": "r²SCAN", "program": "our DFT code", "energy_above_hull_meV_per_atom": 11, "magnetic_order": "none"}, "notes_on_the_results": {"notes": ["Part of Pa 6d lies far down, among the s bands, which pull its lower mark down to −8.5 eV, so that isn't given as a value.", "Within 1.5 eV of the Fermi level the density of states, per eV and atom and averaged over about 0.1 eV, is highest (4.31) at the upper end of that range. Within 1.5 eV of the Fermi level it is lowest (0.48) at the Fermi level."]}, "run_times": {"this_property": ["Our DFT code, r²SCAN single point with density of states (3 atoms, 10×10×10 k-mesh, 18×18×18 k-mesh for the density of states): 25 s on 4 vCPUs (Intel Xeon)."]}}